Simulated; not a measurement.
{"formula": "BN", "space_group": "F-43m", "property": "the elastic constants, and the bulk, shear and Young's moduli", "method": {"name": "small strains, starting from the crystal as relaxed in optB86b-vdW", "program": "VASP 6.6.1", "run_in": "optB86b-vdW", "as_run": ["VASP strained the relaxed crystal, in optB86b-vdW."], "in_general": "The cell is strained slightly along each independent direction, its atoms are relaxed, and the elastic constants are read from the stresses, in the ground state's own method and magnetic order. The moduli are Hill's means for a dense polycrystal at 0 K. They say how a perfect crystal gives at first, and nothing of when it yields or breaks. Our DFT code, VASP or ABINIT gives the forces and stresses, and our own scripts fit the constants to them. Outside our DFT code they also relax the atoms, and they correct VASP's stress for its cutoff."}, "notes": ["VASP strained the relaxed crystal, in optB86b-vdW."], "values": {"bulk_modulus_in_GPa": 375, "shear_modulus_in_GPa": 382, "Young's_modulus_in_GPa": 856}, "structure": {"cell": {"a": 3.622}, "sites": [["B", "4a", 0, 0, 0], ["N", "4c", 0.25, 0.25, 0.25]], "relaxed_in": "optB86b-vdW", "starting_structure": "a measured one from the Crystallography Open Database"}, "notes_on_the_results": {"notes": ["Elastic constants in GPa (atoms relaxed under strains of about 1%): C₁₁ = 780, C₁₂ = 172, C₄₄ = 446.", "A polycrystal, by Hill's mean: bulk modulus 375 GPa, shear modulus 382 GPa, Young's modulus 856 GPa, Poisson's ratio 0.12."]}, "run_times": {"this_calculation": ["The learned potential PET-OMat, finite-difference Hessian to precondition DFT's relaxation, 2 runs (2 atoms): 9 to 10 s each on 4 vCPUs (AMD EPYC).", "VASP, optB86b-vdW relaxation in a fixed cell for the elastic constants, 2 runs (2 atoms, 11×11×11 k-mesh, 2 steps): 15 to 16 s each on 16 vCPUs (Intel Xeon).", "Together these used 9.5 vCPU-minutes."]}}